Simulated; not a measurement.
{"formula": "RbBeScSe3", "space_group": "P2_1/m", "property": "band gap", "method": {"name": "HSE06, without phonons or spin–orbit coupling, but for the values that name the coupling", "program": "dft", "known_error": "In our tests on 150 semiconductors to which it gave 1 to 4 eV, HSE06 missed the measured gap by 0.3 eV on average, and was up to about 1 eV too narrow in ionic ones."}, "notes": ["In our tests on 16 gaps under 4 eV, HSE06 with the coupling was 0.2 eV narrower than measured on average, and it can be 1 eV narrower in an ionic crystal."], "caution": "The crystal's structure or ground state is in some doubt; see the notes after the results.", "values": {"band_gap_eV": 2.52, "gap_type": "direct", "valence_top_at": "Γ", "conduction_bottom_at": "Γ", "least_direct_gap_eV": 2.52, "band_gap_with_spin_orbit_eV": 2.43}, "structure": {"cell": {"a": 9.208, "b": 3.847, "c": 9.401, "beta": 112.03}, "sites": [["Rb", "2e", 0.2131, 0.25, 0.2422], ["Be", "2e", 0.0795, 0.25, 0.606], ["Sc", "2e", 0.6679, 0.25, 0.138], ["Se", "2e", 0.1224, 0.25, 0.8523], ["Se", "2e", 0.5237, 0.25, 0.8351], ["Se", "2e", 0.8186, 0.25, 0.4611]], "relaxed_in": "r²SCAN+rVV10", "starting_structure": "a calculated one from the Alexandria database"}, "ground_state": {"method": "r²SCAN+rVV10", "program": "dft", "energy_above_hull_meV_per_atom": 22, "band_gap_eV": 1.94, "magnetic_order": "none"}, "notes_on_the_results": {"notes": ["The gap with spin–orbit coupling is HSE06's, less the 0.09 eV that the coupling takes from the gap in r²SCAN on this structure.", "The remaining notes are on the crystal's structure and ground state.", "The crystal lies 22 meV per atom above another structure of this formula, one from OQMD in space group Cmcm."]}, "run_times": {"this_property": ["HSE06 single point with band energies (12 atoms, 48 k-points, bands at 6 k-points): 32 s on 16 vCPUs (Intel Xeon).", "r²SCAN single point, 2 runs (12 atoms): 17 s (36 k-points) and 25 s (120 k-points) on 4 vCPUs (Intel Xeon).", "r²SCAN single point with band energies (12 atoms, 36 k-points, bands at 85 k-points): 14 s on 16 vCPUs (Intel Xeon).", "r²SCAN single point with band energies (12 atoms, 36 k-points, bands at 22 k-points): 19 s on 4 vCPUs (Intel Xeon).", "r²SCAN+SOC single point with band energies (12 atoms, 36 k-points, with a search for the band edges over many further k-points): 26 s on 16 vCPUs (Intel Xeon).", "Together these used 23 vCPU-minutes.", "Of these, the runs added for a study of the band edges with spin–orbit coupling (methods run: r²SCAN, r²SCAN+SOC) used 15 vCPU-minutes.", "A calculation may also rest on runs that weren't added for it."]}}